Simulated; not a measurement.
{"formula": "CsHoZnTe3", "space_group": "Cmcm", "property": "the gap in a hybrid made for molecules, with unscreened exchange at long range", "method": {"name": "a long-range corrected hybrid, starting from the crystal as relaxed in r²SCAN+rVV10", "program": "dft", "settings": {"hybrid": "CAM-B3LYP"}, "run_in": "CAM-B3LYP", "as_run": ["The DFT code calculated the crystal as relaxed in r²SCAN+rVV10, with no atom moved, in CAM-B3LYP, which has 19% exact exchange at short range and 65% at long range, with parameters fitted to molecules."], "in_general": "CAM-B3LYP (Yanai et al., 2004) and LC-ωPBE (Vydrov and Scuseria, 2006) lack a crystal's screening. Spin–orbit coupling and zero-point motion are left out. Allowing for those, in our tests CAM-B3LYP's gaps were 1 to 3 eV too wide in semiconductors and main-group oxides, and LC-ωPBE's 4 to 5, reaching 5 and 7 with partly filled d shells. CAM-B3LYP was within about 1 eV in alkali halides and alkaline-earth fluorides. The DFT code gives the levels and the moments. Our own scripts find the band edges, taking levels between the k-mesh's points from a like hybrid of shorter range.", "caveats": ["The 4f electrons of Ho are held in the core, so these bands lack their levels, some of which may really lie inside a gap.", "Spin–orbit coupling, which is left out, may narrow this gap. In our tests on 257 tellurides, pooled over methods from PBE and r²SCAN to hybrids and G₀W₀, it took 0.2 eV off the gap in the median, and up to 0.6.", "Our PAW files hold the 4f electrons of Ho in the core, as those of a trivalent ion, so its 4f moments and levels are left out unless a method treats that shell by name."]}, "notes": ["The DFT code calculated the crystal as relaxed in r²SCAN+rVV10, with no atom moved, in CAM-B3LYP, which has 19% exact exchange at short range and 65% at long range, with parameters fitted to molecules.", "The 4f electrons of Ho are held in the core, so these bands lack their levels, some of which may really lie inside a gap."], "values": {"band_gap_by_CAM-B3LYP_in_eV": 4.61}, "structure": {"cell": {"a": 4.364, "b": 16.744, "c": 11.568}, "sites": [["Cs", "4c", 0, 0.2554, 0.25], ["Ho", "4a", 0, 0, 0], ["Zn", "4c", 0, 0.5402, 0.25], ["Te", "4c", 0, 0.9419, 0.25], ["Te", "8f", 0, 0.3775, 0.5562]], "relaxed_in": "r²SCAN+rVV10", "starting_structure": "a measured one from the Crystallography Open Database"}, "notes_on_the_results": {"notes": ["Band gap (CAM-B3LYP): 4.61 eV, direct, at Γ. Spin–orbit coupling, which is left out, may narrow this gap. In our tests on 257 tellurides, pooled over methods from PBE and r²SCAN to hybrids and G₀W₀, it took 0.2 eV off the gap in the median, and up to 0.6. r²SCAN+rVV10's own gap is 1.70 eV, and direct."]}, "run_times": {"this_calculation": ["CAM-B3LYP single point (12 atoms, 24 k-points): 68 s on 16 vCPUs (AMD EPYC).", "The DFT code, double-range-separated hybrid single point with band energies (12 atoms, 24 k-points, bands at 3 k-points): 1.7 min on 16 vCPUs (AMD EPYC).", "Together these used 45 vCPU-minutes."]}}